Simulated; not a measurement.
{"formula": "La3OsO7", "space_group": "Cmcm", "property": "Mössbauer parameters", "of": {"nucleus": "189Os"}, "method": {"name": "r²SCAN", "program": "dft", "known_error": "These runs use the DFT code's usual PAW data, as the ground state did."}, "notes": ["The parameters are for atoms at rest. Velocities are for the γ ray of 36.2 keV. The coupling is eQVzz, for the ground level's tabulated quadrupole moment Q of +860 mb (Stone, IAEA, INDC(NDS)-0833, 2021).", "The hyperfine field rests on the calculated magnetic order, leaves out its orbital and dipolar parts, which can be as large, and isn't given as a value. It has hardly been tested at this nucleus, and may be several times off.", "The isomer shift is against a source of ¹⁸⁹Ir, from the density at the nucleus by a straight line that is fitted to the measured shifts of 5 sites. So few sites, none of them in an alloy, make the known error itself unsure, and three of them are complex ions, which we calculated in salts of our own choice. We haven't compared this nucleus's calculated couplings with measured ones.", "Spin–orbit coupling is left out, which can move the gradients at and beside Os. In our tests it moved some heavy elements' by next to nothing, and Bi's in Bi₂Se₃ by over half.", "The gradients are those of the magnetic state, whose order, uneven filling of the orbitals or slight distortion can give a site a gradient or an asymmetry that the structure's symmetry forbids.", "The gradient at Os depends on how its open d shell is filled, which spin–orbit coupling, left out here, can change. In our tests on four salts of Fe with nearly degenerate d orbitals, the splittings were mostly 1.6 to 3 times too large.", "The remaining notes are on the crystal's structure and ground state.", "With spin–orbit coupling a gap in r²SCAN is usually too narrow, so it needn't be nearer the real one than the gap without.", "The magnetic orders were compared without spin–orbit coupling, which is strong on Os, and can change which is lowest.", "r²SCAN can choose the wrong magnetic order, or give one to a crystal that really has none."], "caution": "The crystal's structure or ground state is in some doubt; see the notes after the results.", "structure": {"cell": {"a": 11.211, "b": 7.509, "c": 7.636}, "sites": [["La", "4a", 0, 0, 0], ["La", "8g", 0.2235, 0.3105, 0.25], ["Os", "4b", 0, 0.5, 0], ["O", "4c", 0, 0.4299, 0.25], ["O", "8g", 0.1303, 0.0306, 0.25], ["O", "16h", 0.1235, 0.3168, 0.538]], "relaxed_in": "r²SCAN", "starting_structure": "a calculated one from the Materials Project"}, "values": {"sites": {"Os": {"isomer_shift_mm_per_s": 0.06, "quadrupole_coupling_mm_per_s": 13.22, "Vzz_1e21_V_per_m2": 18.6, "asymmetry": 0.12, "Vzz_axis": "towards a neighbouring O", "contact_hyperfine_field_T": null}}}, "ground_state": {"method": "r²SCAN", "program": "dft", "energy_above_hull_meV_per_atom": 0, "magnetic_order": "antiferromagnetic"}, "notes_on_the_results": {"notes": ["At Os the calculation gives a contact hyperfine field of size 103.4 T.", "By Löwdin's projections in the DFT code, Os's d orbitals hold 5.72 electrons, and dxy + dx²−y² − (dxz + dyz)/2 − dz² is +0.05, with z along the axis of Vzz. These counts move charge from anions to cations, so they compare only between sites with like neighbours, and to about 0.03 electron. A positive imbalance makes Vzz more positive, but uneven p orbitals, which aren't counted, often outweigh it.", "The remaining notes are on the crystal's structure and ground state.", "The ground state's band edges weren't searched for again with spin–orbit coupling, so its gap with that may be too wide.", "Without a U, the gap in r²SCAN of a compound with moments on an open d shell can be several times too narrow."]}, "run_times": {"this_property": ["r²SCAN single point with electric field gradients (44 atoms, 75 k-points, spin-polarised): 43 s on 16 vCPUs (Intel Xeon).", "r²SCAN single point (44 atoms, 75 k-points, spin-polarised): 72 s on 16 vCPUs (AMD EPYC).", "Together these used 31 vCPU-minutes."]}}